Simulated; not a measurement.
{"formula": "LaHg", "space_group": "Pm-3m", "property": "surface energy and work function", "of": {"face": "(1 1 0)", "termination": "LaHg, with LaHg at 2.76 Å beneath it as cut"}, "method": {"name": "r²SCAN on a slab", "program": "dft", "known_error": "In our r²SCAN tests on four faces of Fe and Ni, work functions were 0.25 to 1.0 eV too low, and Fe's mean surface energy matched measurement; other magnets' are untested."}, "notes": ["The slab was started in the crystal's magnetic order, and no other was tried at the face.", "The surface stress is rough: in our test on one face of a metal, it went from 0.8 to 1.9 N/m with the mesh and the thickness.", "The cut breaks 18.6 La–Hg (3.37 Å) and 9.3 La–La (3.90 Å) bonds per nm², for the two new faces together.", "The slab is bare and stoichiometric. A learned potential (PET-OMat) chose its cut and starting positions, from which r²SCAN relaxed it. A reconstruction may have been missed, and no other thickness was tried.", "The values leave out spin–orbit coupling."], "caution": "The crystal's structure or ground state is in some doubt; see the notes after the results.", "structure": {"cell": {"a": 3.896}, "sites": [["La", "1a", 0, 0, 0], ["Hg", "1b", 0.5, 0.5, 0.5]], "relaxed_in": "r²SCAN", "starting_structure": "a measured one from the Crystallography Open Database", "slab": {"atoms": 12, "thickness_A": 16.5, "surface_cell": {"a": 3.9, "b": 5.51, "gamma": 90.0}}}, "values": {"surface_energy_J_per_m2": 0.76, "work_function_eV": 2.97, "tensile_surface_stress_averaged_over_directions_N_per_m": 1.5, "outer_atoms_move_out_from_slab_middle_A": {"La": 0.04, "Hg": -0.19}}, "ground_state": {"method": "r²SCAN", "program": "dft", "energy_above_hull_meV_per_atom": 0, "magnetic_order": "ferromagnetic"}, "notes_on_the_results": {"notes": ["The remaining notes are on the crystal's structure and ground state.", "DFT often gives a metal weak moments that the real one lacks, so this one's may not be real."]}, "run_times": {"this_property": ["The learned potential PET-OMat, first guess at the structure, which DFT may not use (2 atoms): 7 s on 4 vCPUs (AMD EPYC).", "The learned potential PET-OMat, screening and relaxations of candidate slabs, 3 runs (at most 96 atoms): from 25 s (1 face) to 51 s (8 faces) on 16 vCPUs (AMD EPYC), summing to 1.7 min.", "r²SCAN relaxation in a fixed cell, 5 runs (spin-polarised, cell with vacuum): from 50 s (8 atoms, 100 k-points, 3 steps) to 4.5 min (28 atoms, 28 k-points, 4 steps) on 16 vCPUs (Intel Xeon), summing to 8.3 min.", "r²SCAN single point, 4 runs (spin-polarised, cell with vacuum): from 32 s (12 atoms, 140 k-points) to 2.2 min (28 atoms, 60 k-points) on 16 vCPUs, summing to 5.0 min.", "r²SCAN single point, 6 runs (spin-polarised): from 29 s (2 atoms, 3,332 k-points) to 3.1 min (4 atoms, 1,740 k-points) on 4 vCPUs (Intel Xeon), summing to 10 min.", "Together these used 4.7 vCPU-hours.", "These runs were for 5 cuts of its faces together."]}}